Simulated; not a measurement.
{"material": "amorphous SiO₂/largely crystalline HfO₂ with an oxide layer of 75% Ce and 25% Al", "family": "dipole layers between amorphous silica and largely crystalline hafnia", "design": {"dopant": "Al", "codopant": "Ce", "share": 75}, "added_cations_1e14_per_cm2": {"Al": 1.81, "Ce": 5.44}, "method": "Learned potentials made this structure. NEP89 quenched the two films, and PET-MAD relaxed them, and then, with every mass set to 25 u, melted the middle of the stack at 5000 K, held it at 3200 K for 4.5 ps, cooled it to 1400 K in 9 ps and then to 100 K, and relaxed it. r²SCAN at 500 eV (PAW, Γ point, dipole correction) then relaxed it for up to 12 steps, towards 0.12 eV/Å. Atoms tagged 0 stayed where the potentials put them, and those tagged 2 moved as one body. The undoped stacks' and crystalline oxides' values were calculated beforehand in the DFT code, with the same PAW files. A threshold shift is the vacuum step of a blank, which is the same stack with a layer of HfO₂, less this stack's.", "check_against_measurements": "This method missed its check: for six elements, differences between mean shifts were 0.32 V off, where 0.25 was allowed and predicting no change gives 0.44. That supports a large change's direction, and not its size. The other quantities are unchecked. Measured with Al alone, in other stacks: +40 mV for each 10¹⁴/cm² (Suarez-Segovia et al., IEEE Electron Device Letters), and +0.12 V for 0.56 nm of its oxide (Zheng et al., IEEE Transactions on Electron Devices, 2022). No measured shift was compared for Ce.", "limits": "There is no silicon channel, gate metal or fixed charge, and the layer was put at the interface by hand. The potentials have no explicit long-range electrostatics. PET-MAD's energies favour large dipoles more than r²SCAN's do, so it probably exaggerates differences between layers. The slab's free faces can set its gap. The melt's height is fixed by an assumed volume for each oxide, which the added thickness mostly repeats.", "note": "This is one small glass. Its step scatters from glass to glass by 0.6 to 1.2 V, depending on the layer, so only the mean of many is a prediction. A state's shares are as the DFT code divides it among the atoms, and another division would give other shares.", "zero_of_the_shifts": "The blank only adds HfO₂ to HfO₂, which should shift nothing, yet its vacuum step lies 0.26 ± 0.05 V from that of the stack with no layer, for an unknown cause. So the zero of these shifts is unsure by about that much, and those from the blank were mostly more negative than the measured ones.", "threshold_shift_of_all_cells_V": {"mean": -0.369, "standard_error": 0.062, "cells": 121, "mean_from_the_stack_with_no_layer": -0.102}, "r2SCAN": {"vacuum_step_hafnia_less_silica_eV": -1.239, "slab_gap_eV": 1.645, "highest_filled_state_shares": {"Si": 0.0, "O": 0.95, "Hf": 0.05, "Ce": 0.01, "Al": 0.0}, "lowest_empty_state_shares": {"Si": 0.0, "O": 0.03, "Hf": 0.0, "Ce": 0.96, "Al": 0.0}, "threshold_shift_V": -0.165, "largest_force_left_eV_per_angstrom": 0.086, "dopants": {"Al": {"effective_coordination_number": 4.58, "oxygen_bond_angstrom": 1.839, "share_of_its_oxygens_on_Si": 0.0, "share_of_its_oxygens_on_Hf": 1.0}, "Ce": {"effective_coordination_number": 4.95, "oxygen_bond_angstrom": 2.235, "share_of_its_oxygens_on_Si": 0.42, "share_of_its_oxygens_on_Hf": 0.54}}, "Si_O_Si_bridges": 41, "oxygens_on_one_Si": 14, "O_O_bonds": 0}, "structure_from_the_learned_potentials": {"cell_angstrom": [10.5, 10.5, 29.0], "elements": "Si O Si O O Si Si O Si O O O O Si O Si O O O O Si O Si O O Si Si Si O O O O Si O O Si O O O Si O O O Si O Si O O O O O O O Si Si O O O O O O O Si Si Si O Si O O Si O O O Hf O O O Hf Hf O Hf O O O O O O O O O O Hf O O O Hf O O O Hf O O O O O Hf O O O Hf O Hf O Hf Hf O Hf O O O O O Hf Hf O Hf Hf O O O Hf O Hf Hf O O Hf O O O Hf O Hf Hf Ce O O O O O Al O Ce Ce O O O O Ce Ce O Al O O O Ce O", "tags": "00001100011011111111101000011110101011010100110101001100111000000000110012211121221212212221111111212211222122122122121112221111221221122122211111111111111111111111111", "positions_angstrom": [[4.75, 7.036, 8.537], [2.42, 5.132, 5.791], [0.911, 1.338, 6.056], [9.968, 1.146, 5.287], [8.045, 8.788, 11.08], [7.359, 5.687, 9.149], [4.015, 5.354, 6.169], [6.361, 6.863, 8.747], [9.177, 10.267, 5.72], [10.227, 8.26, 9.677], [5.102, 1.337, 11.651], [8.077, 5.046, 7.89], [3.605, 7.24, 16.492], [3.944, 0.681, 10.723], [6.539, 4.618, 10.032], [7.305, 7.25, 15.282], [2.91, 4.834, 10.361], [9.712, 4.555, 12.828], [4.445, 0.781, 9.179], [3.807, 9.626, 11.214], [1.66, 4.695, 9.375], [4.184, 5.686, 7.778], [3.103, 8.31, 10.618], [8.884, 2.545, 8.002], [4.571, 6.675, 5.381], [6.017, 2.934, 6.144], [1.333, 4.062, 6.385], [6.708, 1.508, 11.407], [0.373, 9.685, 12.442], [0.255, 8.553, 15.665], [2.289, 7.549, 11.77], [9.097, 10.41, 7.36], [0.406, 3.721, 12.04], [2.568, 8.235, 5.4], [5.005, 4.567, 12.248], [8.727, 3.839, 7.029], [9.609, 7.111, 12.128], [6.908, 1.275, 9.785], [7.56, 3.459, 5.939], [8.829, 5.899, 12.896], [10.188, 4.301, 6.391], [1.756, 3.896, 12.915], [1.618, 2.688, 5.55], [0.97, 7.788, 8.753], [1.171, 6.197, 8.916], [9.083, 7.674, 10.632], [4.386, 8.223, 7.477], [10.372, 2.2, 12.263], [6.209, 0.022, 7.396], [9.849, 0.737, 9.77], [0.701, 8.116, 7.218], [10.209, 9.089, 5.2], [0.506, 4.043, 10.426], [4.299, 6.456, 15.248], [6.171, 10.5, 5.766], [0.667, 1.459, 7.656], [8.569, 6.307, 9.988], [7.358, 5.598, 12.349], [4.221, 7.296, 10.029], [5.818, 1.536, 5.304], [7.659, 10.104, 5.19], [1.819, 3.884, 7.906], [4.148, 8.184, 5.854], [5.887, 1.155, 8.506], [1.2, 8.951, 5.914], [4.926, 4.071, 5.751], [9.696, 1.158, 8.246], [5.078, 9.391, 5.265], [7.08, 8.63, 14.512], [6.459, 4.45, 11.638], [1.77, 10.483, 5.926], [5.759, 2.565, 7.715], [8.141, 7.418, 16.68], [4.343, 2.521, 23.386], [0.343, 9.525, 21.797], [6.412, 10.285, 17.77], [1.312, 6.68, 17.86], [5.567, 9.656, 19.503], [7.009, 7.771, 22.283], [7.662, 0.661, 12.386], [4.346, 6.02, 23.385], [3.2, 0.772, 23.808], [6.9, 0.819, 20.124], [5.642, 7.77, 23.755], [4.143, 4.184, 19.661], [0.345, 6.023, 21.797], [5.594, 9.524, 21.799], [1.65, 7.77, 20.127], [0.39, 4.271, 23.752], [8.119, 2.521, 21.994], [8.122, 6.022, 21.992], [0.476, 6.038, 19.571], [1.343, 0.944, 20.121], [4.313, 7.632, 19.447], [9.347, 0.13, 14.634], [5.232, 5.775, 19.764], [3.915, 9.764, 18.041], [3.708, 4.964, 14.931], [8.45, 4.271, 23.805], [7.967, 6.813, 18.556], [5.591, 2.522, 21.799], [3.202, 7.772, 23.807], [6.675, 4.251, 20.259], [1.351, 9.636, 18.073], [0.34, 2.52, 21.794], [9.595, 2.52, 23.382], [3.199, 4.272, 23.81], [8.564, 6.484, 14.406], [5.641, 4.27, 23.755], [9.598, 9.52, 23.386], [4.289, 0.796, 20.037], [9.594, 6.02, 23.382], [0.393, 0.772, 23.754], [5.709, 1.34, 16.664], [1.758, 4.272, 22.281], [2.872, 9.522, 21.995], [0.61, 0.692, 11.246], [5.594, 6.021, 21.798], [6.341, 5.85, 18.175], [6.859, 7.886, 20.006], [9.456, 2.542, 19.1], [8.452, 0.773, 23.81], [4.345, 9.522, 23.384], [7.008, 0.771, 22.284], [6.773, 2.373, 18.059], [0.27, 0.177, 16.17], [10.096, 3.154, 17.168], [8.966, 3.988, 15.771], [2.869, 2.522, 21.996], [2.872, 6.02, 21.995], [2.809, 0.836, 18.588], [5.642, 0.773, 23.756], [1.758, 0.771, 22.28], [0.112, 9.363, 19.706], [9.499, 5.375, 18.296], [8.12, 9.522, 22.001], [1.76, 7.771, 22.281], [3.871, 7.306, 13.907], [8.451, 7.769, 23.809], [0.392, 7.773, 23.753], [7.007, 4.271, 22.281], [1.155, 4.144, 20.056], [2.847, 8.014, 18.169], [5.444, 2.619, 19.652], [3.173, 5.526, 12.471], [9.603, 7.6, 19.649], [5.939, 6.418, 15.376], [6.833, 1.867, 15.13], [7.13, 3.004, 11.941], [4.192, 2.152, 17.874], [0.396, 2.522, 20.043], [1.14, 4.37, 16.483], [2.545, 2.982, 15.439], [0.06, 6.31, 16.012], [1.19, 6.536, 14.275], [2.456, 1.271, 10.886], [1.909, 10.435, 15.007], [1.341, 1.788, 17.479], [8.682, 2.292, 14.446], [1.856, 8.6, 14.017], [2.171, 8.714, 9.344], [8.142, 1.219, 18.617], [0.32, 2.147, 15.257], [9.079, 1.356, 16.914], [4.089, 1.754, 15.352], [8.565, 9.359, 13.145], [9.142, 10.308, 19.028]]}, "structure_after_r2SCAN": {"cell_angstrom": [10.5, 10.5, 29.0], "elements": "Si O Si O O Si Si O Si O O O O Si O Si O O O O Si O Si O O Si Si Si O O O O Si O O Si O O O Si O O O Si O Si O O O O O O O Si Si O O O O O O O Si Si Si O Si O O Si O O O Hf O O O Hf Hf O Hf O O O O O O O O O O Hf O O O Hf O O O Hf O O O O O Hf O O O Hf O Hf O Hf Hf O Hf O O O O O Hf Hf O Hf Hf O O O Hf O Hf Hf O O Hf O O O Hf O Hf Hf Ce O O O O O Al O Ce Ce O O O O Ce Ce O Al O O O Ce O", "tags": "00001100011011111111101000011110101011010100110101001100111000000000110012211121221212212221111111212211222122122122121112221111221221122122211111111111111111111111111", "positions_angstrom": [[4.75, 7.036, 8.537], [2.42, 5.132, 5.791], [0.911, 1.338, 6.056], [9.968, 1.146, 5.287], [8.009, 8.757, 11.036], [7.348, 5.676, 9.141], [4.015, 5.354, 6.169], [6.361, 6.863, 8.747], [9.177, 10.267, 5.72], [10.203, 8.258, 9.631], [5.154, 1.309, 11.666], [8.077, 5.046, 7.89], [3.737, 7.286, 16.349], [3.975, 0.689, 10.738], [6.516, 4.615, 10.019], [7.347, 7.234, 15.19], [2.953, 4.81, 10.332], [9.755, 4.561, 12.776], [4.454, 0.78, 9.192], [3.802, 9.632, 11.22], [1.693, 4.697, 9.36], [4.184, 5.686, 7.778], [3.098, 8.328, 10.595], [8.884, 2.545, 8.002], [4.571, 6.675, 5.381], [6.017, 2.934, 6.144], [1.333, 4.062, 6.385], [6.752, 1.498, 11.382], [0.416, 9.677, 12.361], [0.34, 8.567, 15.531], [2.283, 7.55, 11.728], [9.097, 10.41, 7.36], [0.434, 3.698, 12.004], [2.568, 8.235, 5.4], [5.031, 4.545, 12.256], [8.727, 3.839, 7.029], [9.64, 7.113, 12.053], [6.93, 1.27, 9.764], [7.56, 3.459, 5.939], [8.868, 5.9, 12.82], [10.188, 4.301, 6.391], [1.778, 3.855, 12.882], [1.618, 2.688, 5.55], [0.97, 7.788, 8.753], [1.217, 6.21, 8.927], [9.065, 7.666, 10.579], [4.386, 8.223, 7.477], [10.372, 2.187, 12.199], [6.209, 0.022, 7.396], [9.851, 0.721, 9.764], [0.701, 8.116, 7.218], [10.209, 9.089, 5.2], [0.536, 4.053, 10.404], [4.39, 6.433, 15.13], [6.171, 10.5, 5.766], [0.667, 1.459, 7.656], [8.57, 6.279, 9.97], [7.388, 5.582, 12.317], [4.214, 7.312, 10.02], [5.818, 1.536, 5.304], [7.659, 10.104, 5.19], [1.819, 3.884, 7.906], [4.148, 8.184, 5.854], [5.887, 1.155, 8.506], [1.2, 8.951, 5.914], [4.926, 4.071, 5.751], [9.696, 1.158, 8.246], [5.078, 9.391, 5.265], [7.061, 8.609, 14.433], [6.472, 4.437, 11.624], [1.77, 10.483, 5.926], [5.759, 2.565, 7.715], [8.216, 7.448, 16.558], [4.43, 2.604, 23.174], [0.43, 9.608, 21.585], [6.565, 10.353, 17.619], [1.436, 6.713, 17.67], [5.647, 9.723, 19.325], [7.096, 7.854, 22.071], [7.738, 0.667, 12.334], [4.433, 6.103, 23.172], [3.287, 0.855, 23.595], [6.995, 0.88, 19.926], [5.729, 7.853, 23.543], [4.205, 4.287, 19.445], [0.432, 6.106, 21.585], [5.681, 9.607, 21.587], [1.749, 7.853, 19.91], [0.477, 4.354, 23.54], [8.206, 2.604, 21.782], [8.209, 6.105, 21.78], [0.581, 6.101, 19.374], [1.414, 1.012, 19.909], [4.396, 7.751, 19.276], [9.394, 0.122, 14.516], [5.29, 5.866, 19.572], [4.028, 9.85, 17.789], [3.739, 4.958, 14.866], [8.537, 4.354, 23.593], [8.044, 6.834, 18.418], [5.678, 2.606, 21.586], [3.288, 7.855, 23.594], [6.748, 4.351, 20.031], [1.448, 9.689, 17.874], [0.427, 2.603, 21.582], [9.682, 2.603, 23.17], [3.286, 4.355, 23.598], [8.626, 6.531, 14.308], [5.728, 4.353, 23.543], [9.685, 9.603, 23.173], [4.361, 0.861, 19.828], [9.681, 6.103, 23.17], [0.48, 0.855, 23.542], [5.714, 1.341, 16.502], [1.845, 4.355, 22.069], [2.958, 9.605, 21.783], [0.65, 0.69, 11.197], [5.681, 6.104, 21.586], [6.391, 5.954, 17.978], [6.95, 7.957, 19.82], [9.504, 2.557, 18.916], [8.539, 0.856, 23.598], [4.432, 9.605, 23.172], [7.095, 0.854, 22.072], [6.796, 2.416, 17.861], [0.297, 0.198, 16.047], [10.102, 3.2, 17.0], [8.983, 4.052, 15.615], [2.956, 2.605, 21.784], [2.959, 6.103, 21.783], [2.889, 0.894, 18.385], [5.728, 0.856, 23.544], [1.845, 0.854, 22.068], [0.193, 9.427, 19.507], [9.6, 5.415, 18.112], [8.207, 9.605, 21.789], [1.847, 7.854, 22.069], [3.982, 7.266, 13.773], [8.538, 7.852, 23.597], [0.479, 7.856, 23.541], [7.094, 4.354, 22.069], [1.223, 4.2, 19.831], [2.94, 8.099, 17.985], [5.502, 2.718, 19.446], [3.184, 5.527, 12.432], [9.705, 7.654, 19.452], [6.028, 6.327, 15.258], [6.837, 1.838, 14.979], [7.176, 3.0, 11.904], [4.217, 2.246, 17.686], [0.457, 2.582, 19.838], [1.155, 4.408, 16.328], [2.552, 2.954, 15.282], [0.13, 6.299, 15.875], [1.288, 6.55, 14.129], [2.499, 1.307, 10.923], [1.92, 10.5, 14.869], [1.388, 1.821, 17.281], [8.688, 2.306, 14.296], [1.92, 8.625, 13.901], [2.152, 8.75, 9.342], [8.151, 1.205, 18.389], [0.337, 2.198, 15.099], [9.092, 1.42, 16.707], [4.093, 1.699, 15.202], [8.58, 9.326, 13.091], [9.254, 10.339, 18.734]]}, "run_times": ["melt and quench of 2 cells with the learned potential PET-MAD, 64 runs (167 atoms): 2,063 to 5,557 s each on 4 vCPUs (AMD EPYC, Intel Xeon).", "r²SCAN relaxation, 128 runs (167 atoms): 404 to 10,695 s each on 16 vCPUs (AMD EPYC, Intel Xeon).", "HSE06 single point, 3 runs (167 atoms): 471 to 1,102 s each on 16 vCPUs (AMD EPYC, Intel Xeon)."]}